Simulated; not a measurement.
{"formula": "C", "space_group": "Fd-3m", "property": "point defect", "of": {"defect": "Cu on C's site"}, "method": {"name": "r²SCAN supercell at one k-point, searched from several starting structures in PBEsol, corrected for its size, and set against HSE06's band edges, with the energies of the states that are stable or nearly so from a larger supercell of 280 atoms", "program": "VASP 6.6.1, with our DFT code for the band edges and the permittivity, and pydefect 0.10.1 for the correction", "known_error": "Twenty-nine levels of Ti to Cu, nearly all in tetrahedral semiconductors, were 0.2 eV from measured ones on average, but both in gaps of over 3.5 eV were 0.8 too high; formation energies were 0.5 eV off for Schottky and Frenkel pairs, nearly all in halides, and a like calculation of neutral oxygen vacancies was 0.8 eV off; those tests had no larger supercell. This method failed a later check on 3d metals on a host atom's site, though it would have passed without the cases in Ge. It missed 8 of 35 measured levels, and we allowed at most a fifth. With each missed one put at a band edge, it was off by 19% of the gap on average, and a guess of mid-gap by 23%. That leaves out 10 more, which it hadn't been run for. Of the 19 in hosts other than Ge it missed 1, and was off by 10%, against that guess's 24%."}, "notes": ["The remaining notes are on the crystal's structure and ground state.", "A real form can lie above another if it is made at high pressure or temperature. DFT can also misrank two forms, as r²SCAN puts rutile above anatase, and hcp Co above bcc.", "The gap in r²SCAN is typically 20 to 30% too narrow, by our tests."], "caution": "Some of these results are doubtful; see the notes after them.", "structure": {"origin_choice": 2, "cell": {"a": 3.56}, "sites": [["C", "8a", 0.125, 0.125, 0.125]], "relaxed_in": "r²SCAN", "starting_structure": "a measured one from the Crystallography Open Database"}, "values": {"host_band_gap_eV": 5.3, "stable_charges": [2, 1, 0, -1, -2], "transition_levels": [{"charges": "+2/+1", "above_valence_band_eV": 0.28, "below_conduction_band_eV": 5.02}, {"charges": "+1/0", "above_valence_band_eV": 1.42, "below_conduction_band_eV": 3.89}, {"charges": "0/-1", "above_valence_band_eV": 2.55, "below_conduction_band_eV": 2.75}, {"charges": "-1/-2", "above_valence_band_eV": 4.15, "below_conduction_band_eV": 1.15}], "formation_energy_with_fermi_level_at_valence_band_top_eV": {"+2": 7.83, "+1": 8.11, "0": 9.53, "-1": 12.08, "-2": 16.23, "-3": 22.25}, "formation_energy_with_fermi_level_in_mid_gap_eV": 9.43, "growth_for_these_energies": {"favours_the_defect": "most", "chemical_potentials_from_elements_at_0_K_eV": {"Cu": 0.0, "C": 0.0}, "in_equilibrium_with": ["the phases into which the crystal would decompose, in its place", "elemental C", "elemental Cu"]}, "unpaired_electrons": {"+2": 1, "+1": null, "0": 1, "-1": 2, "-2": 1}, "capture_of_a_carrier": {"charge_before": 0, "captures": "electron", "zero_phonon_line_eV": 2.75, "relaxation_energy_eV": 0.17, "mean_phonon_energy_meV": 106, "huang_rhys_factor": 1.6, "classical_barrier_to_nonradiative_capture_eV": 9.83, "emission_peak_if_radiative_eV": 2.58, "emission_width_at_300_K_eV": 0.32}}, "ground_state": {"method": "r²SCAN", "program": "our DFT code", "energy_above_hull_meV_per_atom": 113, "magnetic_order": "none"}, "notes_on_the_results": {"notes": ["Charges from +3 to −3 were calculated, in a supercell of 128 atoms whose images lie 10.1 Å apart. There, at one mean-value k-point, away from Γ, VASP relaxed 21 defect structures with PBEsol, and then, with r²SCAN, the best at each charge that the defect held. A relaxation stops, often at its first step in the second functional, once it is predicted to gain under 4 meV more in the first or 8 meV in the second, and that gain is counted. One that runs out of steps may have up to 50 meV left. The size correction (after Kumagai and Oba) uses a static permittivity of 5.8.", "Aligned by the mean electrostatic potential, HSE06's valence-band top lies 0.60 eV below r²SCAN's, and its conduction-band bottom 0.38 eV above r²SCAN's, whose gap is 4.32 eV with the supercell's settings. Unless it is said below, a deep level stays put while those edges move, so its depth changes by that edge's shift.", "With r²SCAN, VASP also relaxed the states that are stable or nearly so in a larger supercell, of 280 atoms whose images lie 12.8 Å apart, and corrected them likewise. That changed their energies by −0.03 eV at +2, +0.08 eV at +1, +0.03 eV at 0, −0.07 eV at −1 and −0.25 eV at −2. The results include those changes, while the structures, the relaxation that follows a capture and any other state's energy are the first cell's. Counting from the valence-band top, the first cell alone gave (+2/+1) at 0.17 eV; (+1/0) at 1.46 eV; (0/−1) at 2.65 eV; (−1/−2) at 4.34 eV. A still larger cell might move (+2/+1) and (−1/−2) by up to as much again, either way.", "At a charge of −2, with one unpaired electron and 73% of the atoms' spin on one Cu and two C, it has 4 C at 1.77 Å, where C had 4 C at 1.54 Å. At a charge of −1, with two unpaired electrons and 36% of the atoms' spin on one Cu, it has 4 C at 1.75 to 1.79 Å, where C had 4 C at 1.54 Å. At a charge of 0, with one unpaired electron and 69% of the atoms' spin on one Cu and two C, it has 4 C at 1.74 to 1.82 Å, where C had 4 C at 1.54 Å. At a charge of +1, with two unpaired electrons and 62% of the atoms' spin on one Cu and two C, it has 4 C at 1.79 Å, where C had 4 C at 1.54 Å. At a charge of +2, with one unpaired electron and 68% of the atoms' spin on one Cu and two C, it has 4 C at 1.80 Å, where C had 4 C at 1.54 Å.", "These energies put the crystal 113 meV per atom above its competing phases of other formulas, so it is taken as level with them, which narrows the chemical potentials' range or fixes them.", "At a charge of 0 the defect can capture an electron from the conduction-band bottom, which frees 2.75 eV. The atoms then move, by 0.7 amu^½ Å in mass-weighted distance, and give 0.17 eV to phonons, so the emission peaks at 2.58 eV. By the forces that set off that motion, the phonons' mean energy is 106 meV, and so the Huang–Rhys factor is 1.6. That makes the band 0.32 eV wide at half its height in the cold, and 0.32 eV at 300 K. The two states' parabolas cross 9.8 eV up, which is the classical barrier to capture without light. Any error in HSE06's gap passes into these energies. Stiff modes rule the phonons' mean energy, so the Huang–Rhys factor is a lower bound. This isn't the light of a transition within Cu's own d or f shells, which wasn't calculated. In our tests in GaN, this method's emission peaks were 0.15 to 0.9 eV too low.", "Where Cu has a partly filled d or f shell, its levels are less sure, since r²SCAN misplaces such a shell. The spin isn't settled, since in the first supercell, with no unpaired electrons the charge of +1 lies only about 0.06 eV higher than with two. That near the valence-band top, and at so high a charge, (+2/+1) may not lie in the gap at all, given the error of the correction for the cell's size.", "With the Fermi level at the valence-band top, the formation energy is 8.84 eV at a charge of +3. By these runs that charge is never stable, and in a larger cell the defect may not keep it.", "No growth is in equilibrium with so unstable a crystal. Its own atoms' chemical potentials are on average 0.11 eV higher than those that are used, and one element's may be many times that, which would shift the formation energies, but not the levels. The supercell's shape and volume were held, and the strain around this Cu reaches its images, so the formation energies may be too high or too low.", "The size correction reaches 3.3 eV in the first supercell, so the energy at a charge of −3 is less sure. The level (+2/+1) lies inside r²SCAN's own valence band, and would leave the gap if it moved with that edge to HSE06's. Each charge's spin was chosen at a k-point that splits degenerate levels, and in PBEsol unless another came close there, so a higher one may be the true one. Only the nearest neighbours are listed, so longer bonds may be left out. HSE06 often makes so wide a gap too narrow, by a few tenths of an eV or, in the widest, by over 2 eV, so levels may lie further from one edge or both than is given, and one just inside the true gap may be missed. The edges' error also passes into the formation energies of charged states, and of those with a shallow or localised carrier.", "The functionals r²SCAN, HSE06 and DD-RSH-CAM agree that this defect can turn positive (a donor level) or negative (an acceptor level), and that it is stable at a charge of +2, +1, 0, −1 and −2. A level counts here however deep it is, and needn't dope the crystal. Of the levels that can be compared, (+2/+1) differs most: r²SCAN, HSE06 and DD-RSH-CAM put it 5%, 1% and 4% of the way up their gaps, and differ by 4% of the gap. These results aren't independent: each hybrid starts from r²SCAN's structures and spins and tries no other charge, and r²SCAN takes HSE06's band edges.", "Across a series of dopants on C's site in this crystal, r²SCAN, HSE06 and DD-RSH-CAM agree on the trend of the levels that all three give as values. Among 16 dopants, 226 pairs of those levels have the same charges and lie at least 5% of the gap apart in some functional, and all three put 226 of these pairs in the same order. That leaves out any level that one of them doesn't settle, on which they may agree less. On whether a dopant can turn positive, negative, both or neither anywhere in the gap, they agree for 14 of the 15 whose stable charges all three give.", "The remaining notes are on the crystal's structure and ground state.", "Another structure of this formula, a measured one (COD 1200018) in space group R-3m, whose strongest bonds, judged by their lengths, form layers, lies 113 meV per atom below the crystal."]}, "run_times": {"this_property": ["Our DFT code, r²SCAN single point (2 atoms, 9×9×9 k-mesh): 3 s on 4 vCPUs (AMD EPYC).", "Our DFT code, HSE06 single point with band energies (2 atoms, 432 k-points, bands at 2 k-points): 3 s on 16 vCPUs (Intel Xeon).", "Our DFT code, r²SCAN single point with band energies (2 atoms, 12×12×12 k-mesh, bands at 4 k-points): 2 s on 4 vCPUs (AMD EPYC).", "Our DFT code, r²SCAN DFPT Γ-point phonons, permittivity and Born charges with their ground state (2 atoms, 9×9×9 k-mesh, further k-points of its own for the field's response): 4 s on 4 vCPUs (AMD EPYC).", "pydefect, finite-size charge corrections, 32 runs: 2 to 4 s each on 4 vCPUs, summing to 91 s.", "Its runs, timed or not, include those on the perfect crystal, and any on an element, but not those behind its hull of competing phases."]}}